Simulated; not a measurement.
{"material": "ZrB₂ on GaN(10-10)", "family": "contacts to nitride semiconductors", "design": {"semiconductor": "GaN", "face": "(10-10)", "contact": "ZrB2"}, "name": "ZrB₂ on GaN(10-10)", "semiconductor": "GaN", "semiconductor_face": "(10-10)", "contact": "ZrB2", "contact_structure": "AlB₂ type", "contact_space_group": "P6/mmm", "spin": "none, so any magnetic order is left out", "terminating_element": null, "segregated_element": null, "method": "Periodic cells of alternating semiconductor and contact, each with two interfaces and its own orientation of the contact, which takes the strain. The learned potential PET-MAD chose each cell's endings and arrangement. Our DFT code then relaxed all but the semiconductor's middle in r²SCAN (PAW, 480 eV). A barrier joins r²SCAN's Fermi level to the bulk's HSE06 band edges through the electrostatic potential in that middle, with spin–orbit coupling in the valence edge. It and the interface energy are means of the cell's two interfaces. The interface energy is against the bulk semiconductor and the strained contact, whose strain energy is the learned potential's, at the chemical potentials given, which are in the middle of any range that is left free, and against the pure element for any added atoms. That with no reservoir has each cell at the potentials that favour it least, of those that the two crystals allow. A relaxation has settled once its forces are under 0.12 eV/Å and the next step promises under 0.03 eV, or once they are under 0.35 eV/Å and two steps have gained under 0.03 eV.", "check_against_measurements": {"summary": "This method failed its comparison with measurements on such contacts. Against published electron barriers of 13 contacts on GaN and AlN, it was 1.16 eV off (root mean square), though studies of n-type and p-type layers differ by more than that among themselves. Within one study, the difference between two contacts was 1.00 eV off, which is worse than the 0.42 eV of predicting none. AlGaN₂, BN, most compounds and interface energies are unchecked. That comparison came before the search was made to favour stoichiometric faces, and a rerun of most of its cases was still worse than predicting none. The calculated gaps of GaN and AlN are 3.15 and 5.61 eV, against a measured 3.43 (Liu et al., MRS Proceedings) and 6.02 (Physical Review B 82, 075208, 2010). So these values are this method's, and aren't known to be a real contact's.", "properties": {}}, "notes": ["every interface is clean and at 0 K; the search lets the outer 3 to 4 Å of each crystal mix, which for a reactive metal can take up most or all of the contact, as that may be only 11 Å thick", "the search is short and can miss the lowest arrangement, and the barriers have no image lowering or band bending", "the k-mesh is shifted to leave out the zone's centre, so states at a band's very edge aren't sampled; a negative barrier means that the Fermi level lies in the band, and its size is rough", "VASP supplied the band edges' small steps from the k-mesh to the true extrema, and the spin–orbit shift", "in choosing the cells, any more or less N than a stoichiometric face has was priced at whichever end of the semiconductor's range of chemical potentials favours it least"], "caution": "Some of these results are doubtful; see the notes after them.", "electron_barrier_eV": 0.55, "hole_barrier_eV": 2.61, "hse06_band_gap_eV": 3.15, "interface_energy_J_per_m2": 1.62, "interface_energy_with_no_reservoir_J_per_m2": 3.52, "values_are": "means over the cells", "cells_without_a_result": 0, "barrier_standard_error_eV": 0.53, "barrier_standard_error_is": "from the difference between a cell's two interfaces", "chemical_potentials_against_the_elements_eV": {"Ga": -0.65, "N": -0.65, "Zr": -1.6, "B": -0.8}, "cells": [{"contact_face": "(0001)", "contact_strains_percent": [0.7, -5.3], "area_angstrom2": 33.1, "formula": "B32Ga28N30Zr23", "electron_barrier_eV": 0.63, "hole_barrier_eV": 2.53, "interface_energy_J_per_m2": 1.22, "rough_electron_barriers_at_the_semiconductors_upper_and_lower_faces_from_the_field_in_its_middle_eV": [-0.37, 1.62], "k_mesh": [6, 6, 1], "largest_force_eV_per_angstrom": 0.106, "relaxation_settled": true, "thickest_mixed_layer_angstrom": 1.4, "contact_atoms": 55, "contact_atoms_over_3.6_angstrom_from_the_semiconductors": 38, "structure_from_the_learned_potential": {"lattice_angstrom": [[3.188, 5.194, 0.0], [-3.188, 5.194, 0.0], [0.024, -2.743, 38.645]], "species": ["B", "B", "B", "B", "B", "B", "B", "B", "Zr", "Zr", "Zr", "Zr", "N", "N", "Ga", "Ga", "Zr", "N", "N", "Ga", "Ga", "Ga", "N", "N", "Ga", "Ga", "N", "Ga", "N", "Ga", "N", "Ga", "N", "Ga", "N", "Ga", "N", "Ga", "N", "Ga", "N", "Ga", "N", "Ga", "N", "Ga", "N", "Ga", "N", "Ga", "N", "Ga", "N", "Ga", "N", "Ga", "N", "Ga", "Ga", "N", "N", "Ga", "Ga", "N", "N", "Zr", "Zr", "Ga", "Ga", "N", "N", "N", "N", "Zr", "Zr", "Zr", "Zr", "B", "B", "B", "B", "B", "B", "B", "B", "Zr", "Zr", "Zr", "Zr", "B", "B", "B", "B", "B", "B", "B", "B", "Zr", "Zr", "Zr", "Zr", "B", "B", "B", "B", "B", "B", "B", "B", "Zr", "Zr", "Zr", "Zr"], "cartesian_positions_angstrom": [[-0.005, 9.25, -13.81], [-0.019, 4.056, -13.81], [1.582, 6.646, -13.781], [1.582, 3.182, -13.781], [-0.003, 0.579, -13.775], [-0.02, 5.774, -13.775], [-1.606, 3.195, -13.775], [-1.606, 6.633, -13.765], [-0.009, 2.356, -12.046], [-0.011, 7.551, -12.045], [1.583, 4.905, -12.031], [-1.605, 4.88, -11.907], [0.07, 3.991, -10.63], [-0.092, 9.184, -10.631], [-0.147, 0.64, -9.738], [0.132, 5.834, -9.737], [1.579, 3.152, -9.209], [0.106, 3.227, -7.42], [-0.11, 8.422, -7.42], [0.018, 5.188, -7.323], [-0.017, 10.381, -7.325], [1.592, 7.822, -6.593], [-1.595, 5.797, -6.417], [1.594, 5.875, -6.419], [-1.595, 7.758, -6.34], [1.595, 5.223, -4.592], [1.594, 3.258, -4.561], [-1.594, 5.155, -4.575], [-1.595, 3.214, -4.656], [0.0, 2.599, -3.682], [0.0, 0.642, -3.682], [0.0, 7.792, -3.682], [0.0, 5.836, -3.682], [0.0, 0.002, -1.841], [0.0, 8.433, -1.841], [0.0, 5.196, -1.841], [0.0, 3.239, -1.841], [1.594, 2.599, -0.92], [-1.594, 5.836, -0.92], [-1.594, 2.599, -0.92], [1.594, 5.836, -0.92], [-1.594, 5.196, 0.92], [-1.594, 3.239, 0.92], [1.594, 5.196, 0.92], [1.594, 3.239, 0.92], [0.0, 7.792, 1.841], [0.0, 5.836, 1.841], [0.0, 2.599, 1.841], [0.0, 0.642, 1.841], [0.0, 5.196, 3.682], [0.0, 3.239, 3.682], [0.0, 0.002, 3.682], [0.0, 8.433, 3.682], [-1.594, 2.597, 4.565], [1.594, 5.839, 4.635], [1.595, 2.597, 4.565], [-1.594, 5.839, 4.635], [1.596, 5.187, 6.436], [-1.593, 5.187, 6.436], [-1.594, 3.241, 6.422], [1.594, 3.241, 6.422], [0.0, 2.618, 7.33], [0.0, 7.812, 7.33], [0.002, 0.652, 7.516], [0.002, 5.846, 7.516], [1.608, 5.558, 9.376], [-1.58, 5.558, 9.376], [0.017, 8.312, 9.73], [0.017, 3.118, 9.73], [0.01, 1.334, 10.634], [0.01, 6.528, 10.634], [1.608, 3.922, 10.791], [-1.581, 3.922, 10.791], [-1.585, 7.365, 12.228], [1.604, 7.365, 12.228], [0.01, 9.983, 12.26], [0.01, 4.789, 12.26], [0.011, 3.036, 14.003], [0.011, 8.23, 14.003], [0.011, 6.5, 14.009], [0.011, 1.306, 14.009], [-1.583, 5.63, 14.011], [1.606, 5.63, 14.011], [1.605, 3.9, 14.016], [-1.583, 3.9, 14.016], [-1.583, 7.364, 15.811], [0.012, 4.768, 15.81], [0.012, 9.961, 15.81], [1.606, 7.364, 15.811], [0.012, 8.229, 17.626], [1.606, 5.632, 17.627], [-1.582, 5.632, 17.627], [0.012, 3.035, 17.626], [0.012, 6.499, 17.626], [1.606, 3.901, 17.626], [-1.583, 3.901, 17.626], [0.011, 1.305, 17.626], [-1.582, 7.366, 19.437], [0.012, 4.769, 19.436], [0.012, 9.963, 19.436], [1.606, 7.366, 19.437], [0.012, 8.231, 21.247], [1.606, 5.633, 21.247], [-1.582, 5.634, 21.247], [0.013, 3.037, 21.247], [0.011, 6.5, 21.247], [1.606, 3.904, 21.248], [-1.582, 3.905, 21.248], [0.012, 1.306, 21.247], [-1.582, 7.369, 23.061], [0.012, 4.77, 23.068], [0.012, 9.964, 23.068], [1.606, 7.369, 23.05]]}, "structure_relaxed_in_r2scan": {"lattice_angstrom": [[3.188, 5.194, 0.0], [-3.188, 5.194, 0.0], [0.019, -2.721, 38.633]], "species": ["B", "B", "B", "B", "B", "B", "B", "B", "Zr", "Zr", "Zr", "Zr", "N", "N", "Ga", "Ga", "Zr", "N", "N", "Ga", "Ga", "Ga", "N", "N", "Ga", "Ga", "N", "Ga", "N", "Ga", "N", "Ga", "N", "Ga", "N", "Ga", "N", "Ga", "N", "Ga", "N", "Ga", "N", "Ga", "N", "Ga", "N", "Ga", "N", "Ga", "N", "Ga", "N", "Ga", "N", "Ga", "N", "Ga", "Ga", "N", "N", "Ga", "Ga", "N", "N", "Zr", "Zr", "Ga", "Ga", "N", "N", "N", "N", "Zr", "Zr", "Zr", "Zr", "B", "B", "B", "B", "B", "B", "B", "B", "Zr", "Zr", "Zr", "Zr", "B", "B", "B", "B", "B", "B", "B", "B", "Zr", "Zr", "Zr", "Zr", "B", "B", "B", "B", "B", "B", "B", "B", "Zr", "Zr", "Zr", "Zr"], "cartesian_positions_angstrom": [[-0.002, 9.229, -13.827], [-0.015, 4.035, -13.827], [1.586, 6.626, -13.799], [1.586, 3.158, -13.8], [0.0, 0.562, -13.782], [-0.017, 5.756, -13.782], [-1.603, 3.175, -13.791], [-1.603, 6.612, -13.782], [-0.022, 2.343, -12.057], [0.006, 7.537, -12.057], [1.586, 4.875, -12.074], [-1.602, 4.878, -11.924], [0.067, 3.938, -10.61], [-0.082, 9.132, -10.611], [-0.196, 0.589, -9.742], [0.181, 5.784, -9.742], [1.585, 3.104, -9.224], [0.104, 3.243, -7.405], [-0.107, 8.437, -7.405], [0.014, 5.198, -7.334], [-0.017, 10.391, -7.335], [1.592, 7.833, -6.596], [-1.596, 5.814, -6.411], [1.593, 5.888, -6.416], [-1.595, 7.777, -6.341], [1.594, 5.227, -4.602], [1.594, 3.264, -4.544], [-1.594, 5.157, -4.587], [-1.594, 3.218, -4.641], [0.0, 2.599, -3.682], [0.0, 0.642, -3.682], [0.0, 7.792, -3.682], [0.0, 5.836, -3.682], [0.0, 0.002, -1.841], [0.0, 8.433, -1.841], [0.0, 5.196, -1.841], [0.0, 3.239, -1.841], [1.594, 2.599, -0.92], [-1.594, 5.836, -0.92], [-1.594, 2.599, -0.92], [1.594, 5.836, -0.92], [-1.594, 5.196, 0.92], [-1.594, 3.239, 0.92], [1.594, 5.196, 0.92], [1.594, 3.239, 0.92], [0.0, 7.792, 1.841], [0.0, 5.836, 1.841], [0.0, 2.599, 1.841], [0.0, 0.642, 1.841], [0.0, 5.196, 3.682], [0.0, 3.239, 3.682], [0.0, 0.002, 3.682], [0.0, 8.433, 3.682], [-1.594, 2.601, 4.58], [1.594, 5.838, 4.629], [1.594, 2.601, 4.58], [-1.594, 5.838, 4.629], [1.595, 5.19, 6.449], [-1.593, 5.19, 6.449], [-1.594, 3.24, 6.412], [1.594, 3.24, 6.412], [0.0, 2.61, 7.36], [-0.0, 7.804, 7.36], [0.002, 0.63, 7.504], [0.002, 5.824, 7.504], [1.605, 5.54, 9.403], [-1.583, 5.539, 9.404], [0.009, 8.275, 9.749], [0.01, 3.081, 9.749], [0.01, 1.324, 10.68], [0.011, 6.518, 10.68], [1.604, 3.915, 10.809], [-1.584, 3.915, 10.808], [-1.584, 7.376, 12.25], [1.605, 7.377, 12.251], [0.011, 9.992, 12.273], [0.011, 4.798, 12.273], [0.011, 3.039, 14.017], [0.011, 8.233, 14.017], [0.01, 6.505, 14.032], [0.011, 1.311, 14.032], [-1.583, 5.637, 14.02], [1.605, 5.637, 14.018], [1.605, 3.906, 14.035], [-1.583, 3.906, 14.036], [-1.583, 7.37, 15.828], [0.011, 4.771, 15.819], [0.011, 9.964, 15.819], [1.605, 7.371, 15.829], [0.011, 8.234, 17.627], [1.605, 5.636, 17.626], [-1.583, 5.637, 17.626], [0.011, 3.04, 17.627], [0.01, 6.502, 17.625], [1.605, 3.905, 17.627], [-1.583, 3.905, 17.626], [0.011, 1.308, 17.625], [-1.583, 7.368, 19.425], [0.011, 4.771, 19.425], [0.011, 9.965, 19.425], [1.605, 7.368, 19.428], [0.01, 8.234, 21.233], [1.605, 5.635, 21.231], [-1.583, 5.636, 21.23], [0.012, 3.04, 21.233], [0.011, 6.5, 21.227], [1.605, 3.904, 21.225], [-1.583, 3.905, 21.227], [0.011, 1.306, 21.227], [-1.583, 7.366, 23.03], [0.012, 4.769, 23.033], [0.01, 9.963, 23.033], [1.605, 7.371, 23.03]]}}, {"contact_face": "(10-10)", "contact_strains_percent": [0.7, -2.5], "area_angstrom2": 66.2, "formula": "B52Ga64N64Zr30", "electron_barrier_eV": 0.47, "hole_barrier_eV": 2.68, "interface_energy_J_per_m2": 2.02, "rough_electron_barriers_at_the_semiconductors_upper_and_lower_faces_from_the_field_in_its_middle_eV": [0.8, 0.13], "k_mesh": [4, 4, 1], "largest_force_eV_per_angstrom": 0.08, "relaxation_settled": true, "thickest_mixed_layer_angstrom": 0.0, "contact_atoms": 82, "contact_atoms_over_3.6_angstrom_from_the_semiconductors": 52, "structure_from_the_learned_potential": {"lattice_angstrom": [[6.377, 0.0, 0.0], [0.0, 10.388, 0.0], [-1.596, 5.17, 35.875]], "species": ["Zr", "Zr", "Zr", "Zr", "Zr", "Zr", "B", "B", "B", "B", "B", "B", "B", "B", "B", "B", "B", "B", "Zr", "Zr", "Zr", "Zr", "Zr", "Zr", "N", "N", "Ga", "Ga", "Ga", "Ga", "N", "N", "N", "N", "Ga", "Ga", "N", "N", "Ga", "Ga", "N", "N", "Ga", "Ga", "N", "N", "Ga", "Ga", "Ga", "N", "Ga", "N", "Ga", "N", "Ga", "N", "Ga", "N", "Ga", "N", "Ga", "N", "Ga", "N", "Ga", "N", "Ga", "N", "Ga", "N", "Ga", "N", "Ga", "N", "Ga", "N", "Ga", "N", "Ga", "N", "Ga", "N", "Ga", "N", "Ga", "N", "Ga", "N", "Ga", "N", "Ga", "N", "Ga", "N", "Ga", "N", "Ga", "N", "Ga", "N", "Ga", "N", "Ga", "N", "Ga", "N", "Ga", "N", "Ga", "N", "Ga", "N", "Ga", "Ga", "Ga", "Ga", "N", "N", "N", "N", "N", "N", "N", "N", "Ga", "Ga", "Ga", "Ga", "Ga", "Ga", "Ga", "Ga", "N", "N", "N", "N", "N", "N", "N", "N", "Ga", "Ga", "Ga", "Ga", "Ga", "Ga", "Ga", "Ga", "N", "N", "N", "N", "B", "B", "B", "B", "Zr", "Zr", "Zr", "Zr", "Zr", "Zr", "B", "B", "B", "B", "B", "B", "B", "B", "B", "B", "B", "B", "Zr", "Zr", "Zr", "Zr", "Zr", "Zr", "B", "B", "B", "B", "B", "B", "B", "B", "B", "B", "B", "B", "Zr", "Zr", "Zr", "Zr", "Zr", "Zr", "B", "B", "B", "B", "B", "B", "B", "B", "B", "B", "B", "B"], "cartesian_positions_angstrom": [[3.191, 3.742, -13.833], [0.003, 3.742, -13.833], [0.003, 7.272, -13.826], [3.191, 7.272, -13.826], [3.191, 0.312, -13.743], [0.003, 0.312, -13.743], [4.785, 5.504, -12.989], [1.597, 5.504, -12.989], [1.597, 2.053, -12.815], [4.786, 2.053, -12.815], [4.786, 8.961, -12.805], [1.597, 8.961, -12.805], [0.003, 5.501, -12.118], [3.191, 5.501, -12.118], [0.003, 2.069, -11.998], [3.192, 2.069, -11.998], [0.003, 8.954, -11.991], [3.192, 8.954, -11.991], [1.599, 3.91, -11.034], [4.787, 3.91, -11.034], [4.787, 7.093, -11.028], [1.598, 7.093, -11.028], [4.787, 0.325, -10.823], [1.598, 0.325, -10.823], [0.002, 5.491, -10.575], [3.191, 5.491, -10.575], [0.006, 8.614, -9.297], [3.194, 8.614, -9.297], [0.007, 2.368, -9.279], [3.196, 2.368, -9.279], [3.19, 0.349, -9.232], [0.002, 0.349, -9.232], [6.377, 3.161, -7.352], [3.188, 3.161, -7.352], [3.188, 0.037, -7.297], [-0.0, 0.037, -7.297], [6.377, 8.482, -7.304], [3.188, 8.482, -7.304], [6.375, 5.029, -7.173], [3.186, 5.029, -7.173], [1.593, 5.836, -6.551], [4.781, 5.836, -6.551], [1.594, 7.83, -6.483], [4.783, 7.83, -6.483], [4.782, 0.647, -6.404], [1.594, 0.647, -6.404], [1.594, 2.555, -6.413], [4.783, 2.555, -6.413], [4.783, -0.024, -4.567], [4.782, 8.401, -4.615], [4.782, 5.192, -4.552], [4.782, 3.257, -4.609], [1.595, -0.024, -4.567], [1.594, 8.401, -4.615], [1.594, 5.192, -4.552], [1.594, 3.257, -4.609], [3.188, 7.792, -3.682], [3.188, 5.836, -3.682], [3.188, 2.599, -3.682], [3.188, 0.642, -3.682], [6.377, 7.792, -3.682], [6.377, 5.836, -3.682], [6.377, 2.599, -3.682], [6.377, 0.642, -3.682], [6.377, 0.002, -1.841], [6.377, 8.433, -1.841], [6.377, 5.196, -1.841], [6.377, 3.239, -1.841], [3.188, 0.002, -1.841], [3.188, 8.433, -1.841], [3.188, 5.196, -1.841], [3.188, 3.239, -1.841], [4.783, 7.792, -0.92], [4.783, 5.836, -0.92], [4.783, 2.599, -0.92], [4.783, 0.642, -0.92], [1.594, 7.792, -0.92], [1.594, 5.836, -0.92], [1.594, 2.599, -0.92], [1.594, 0.642, -0.92], [1.594, 0.002, 0.92], [1.594, 8.433, 0.92], [1.594, 5.196, 0.92], [1.594, 3.239, 0.92], [4.783, 0.002, 0.92], [4.783, 8.433, 0.92], [4.783, 5.196, 0.92], [4.783, 3.239, 0.92], [6.377, 7.792, 1.841], [6.377, 5.836, 1.841], [6.377, 2.599, 1.841], [6.377, 0.642, 1.841], [3.188, 7.792, 1.841], [3.188, 5.836, 1.841], [3.188, 2.599, 1.841], [3.188, 0.642, 1.841], [3.188, 0.002, 3.682], [3.188, 8.433, 3.682], [3.188, 5.196, 3.682], [3.188, 3.239, 3.682], [6.377, 0.002, 3.682], [6.377, 8.433, 3.682], [6.377, 5.196, 3.682], [6.377, 3.239, 3.682], [1.595, 7.796, 4.591], [1.595, 5.84, 4.586], [1.595, 2.597, 4.598], [1.594, 0.644, 4.603], [4.783, 7.796, 4.591], [4.782, 5.84, 4.586], [4.783, 2.597, 4.598], [4.782, 0.644, 4.603], [1.598, 5.191, 6.4], [4.78, 5.191, 6.4], [4.782, 10.392, 6.43], [1.596, 10.392, 6.43], [4.782, 8.435, 6.446], [1.596, 8.435, 6.446], [1.595, 3.236, 6.465], [4.783, 3.236, 6.465], [6.377, 5.834, 7.298], [3.189, 5.828, 7.316], [3.189, 0.648, 7.358], [6.377, 0.647, 7.357], [6.378, 7.79, 7.344], [3.189, 7.786, 7.346], [6.378, 2.596, 7.374], [3.19, 2.598, 7.377], [0.002, 5.193, 9.096], [3.19, 5.189, 9.127], [3.189, 10.375, 9.172], [6.378, 10.374, 9.171], [6.378, 8.441, 9.205], [3.19, 8.442, 9.206], [6.378, 3.237, 9.279], [3.19, 3.233, 9.282], [1.596, 5.916, 9.941], [4.783, 5.917, 9.941], [4.783, 0.576, 10.084], [1.594, 0.576, 10.084], [1.597, 7.886, 10.128], [4.784, 7.887, 10.128], [1.596, 2.524, 10.165], [4.784, 2.524, 10.165], [1.451, 5.456, 11.726], [4.934, 5.457, 11.725], [1.597, 0.226, 12.003], [4.788, 0.226, 12.003], [1.594, 8.399, 12.061], [4.789, 8.399, 12.061], [1.589, 2.531, 12.124], [4.787, 2.531, 12.124], [1.624, 3.737, 12.936], [4.752, 3.738, 12.936], [1.61, 7.228, 12.949], [4.774, 7.229, 12.95], [6.374, 2.023, 13.686], [3.186, 2.017, 13.688], [3.188, 8.921, 13.693], [6.377, 8.921, 13.694], [3.188, 5.484, 13.854], [6.376, 5.488, 13.906], [4.78, 3.726, 14.717], [1.596, 3.726, 14.717], [1.596, 7.245, 14.728], [4.78, 7.246, 14.729], [1.593, 0.27, 14.741], [4.782, 0.27, 14.741], [6.376, 0.28, 15.576], [3.188, 0.279, 15.577], [3.188, 3.732, 15.644], [6.376, 3.726, 15.648], [3.188, 7.232, 15.651], [6.376, 7.237, 15.657], [4.782, 1.998, 16.524], [4.783, 8.961, 16.536], [4.782, 5.481, 16.554], [1.594, 1.998, 16.524], [1.595, 8.961, 16.536], [1.596, 5.481, 16.554], [6.377, 3.739, 17.472], [6.378, 0.287, 17.47], [6.377, 7.221, 17.477], [3.189, 3.74, 17.47], [3.189, 0.287, 17.47], [3.189, 7.22, 17.474], [4.783, 3.745, 18.387], [4.783, 0.289, 18.377], [4.783, 7.215, 18.391], [1.594, 3.745, 18.387], [1.594, 0.289, 18.377], [1.594, 7.215, 18.391], [3.19, 2.024, 19.295], [3.189, 8.94, 19.297], [3.19, 5.48, 19.308], [6.378, 2.023, 19.296], [6.378, 8.94, 19.298], [6.378, 5.48, 19.31], [4.783, 3.763, 20.236], [4.784, 0.29, 20.208], [4.783, 7.198, 20.235], [1.595, 3.763, 20.236], [1.595, 0.29, 20.208], [1.595, 7.198, 20.235], [3.189, 3.764, 21.142], [3.189, 0.29, 21.116], [3.189, 7.2, 21.14], [6.378, 3.764, 21.142], [6.377, 0.29, 21.116], [6.378, 7.2, 21.14]]}, "structure_relaxed_in_r2scan": {"lattice_angstrom": [[6.377, 0.0, 0.0], [0.0, 10.388, 0.0], [-1.595, 5.188, 35.944]], "species": ["Zr", "Zr", "Zr", "Zr", "Zr", "Zr", "B", "B", "B", "B", "B", "B", "B", "B", "B", "B", "B", "B", "Zr", "Zr", "Zr", "Zr", "Zr", "Zr", "N", "N", "Ga", "Ga", "Ga", "Ga", "N", "N", "N", "N", "Ga", "Ga", "N", "N", "Ga", "Ga", "N", "N", "Ga", "Ga", "N", "N", "Ga", "Ga", "Ga", "N", "Ga", "N", "Ga", "N", "Ga", "N", "Ga", "N", "Ga", "N", "Ga", "N", "Ga", "N", "Ga", "N", "Ga", "N", "Ga", "N", "Ga", "N", "Ga", "N", "Ga", "N", "Ga", "N", "Ga", "N", "Ga", "N", "Ga", "N", "Ga", "N", "Ga", "N", "Ga", "N", "Ga", "N", "Ga", "N", "Ga", "N", "Ga", "N", "Ga", "N", "Ga", "N", "Ga", "N", "Ga", "N", "Ga", "N", "Ga", "N", "Ga", "N", "Ga", "Ga", "Ga", "Ga", "N", "N", "N", "N", "N", "N", "N", "N", "Ga", "Ga", "Ga", "Ga", "Ga", "Ga", "Ga", "Ga", "N", "N", "N", "N", "N", "N", "N", "N", "Ga", "Ga", "Ga", "Ga", "Ga", "Ga", "Ga", "Ga", "N", "N", "N", "N", "B", "B", "B", "B", "Zr", "Zr", "Zr", "Zr", "Zr", "Zr", "B", "B", "B", "B", "B", "B", "B", "B", "B", "B", "B", "B", "Zr", "Zr", "Zr", "Zr", "Zr", "Zr", "B", "B", "B", "B", "B", "B", "B", "B", "B", "B", "B", "B", "Zr", "Zr", "Zr", "Zr", "Zr", "Zr", "B", "B", "B", "B", "B", "B", "B", "B", "B", "B", "B", "B"], "cartesian_positions_angstrom": [[3.189, 3.719, -13.862], [0.001, 3.719, -13.862], [0.0, 7.254, -13.855], [3.19, 7.254, -13.855], [3.188, 0.291, -13.808], [0.002, 0.291, -13.808], [4.784, 5.485, -13.014], [1.595, 5.485, -13.015], [1.595, 2.029, -12.881], [4.784, 2.028, -12.881], [4.784, 8.942, -12.872], [1.595, 8.943, -12.872], [0.001, 5.482, -12.137], [3.189, 5.482, -12.137], [0.0, 2.008, -12.039], [3.19, 2.008, -12.039], [0.001, 8.97, -12.029], [3.19, 8.97, -12.029], [1.595, 3.876, -11.076], [4.784, 3.877, -11.073], [4.784, 7.083, -11.059], [1.595, 7.083, -11.059], [4.783, 0.3, -10.908], [1.595, 0.301, -10.907], [0.002, 5.472, -10.621], [3.189, 5.472, -10.621], [-0.0, 8.595, -9.308], [3.19, 8.595, -9.308], [0.001, 2.351, -9.314], [3.189, 2.351, -9.314], [3.189, 0.338, -9.231], [0.0, 0.338, -9.231], [6.377, 3.182, -7.338], [3.188, 3.182, -7.338], [3.188, 0.048, -7.32], [0.0, 0.048, -7.32], [6.377, 8.494, -7.286], [3.188, 8.494, -7.286], [6.376, 5.052, -7.207], [3.189, 5.052, -7.207], [1.594, 5.841, -6.504], [4.782, 5.841, -6.502], [1.594, 7.841, -6.485], [4.783, 7.841, -6.484], [4.783, 0.662, -6.402], [1.594, 0.662, -6.401], [1.594, 2.575, -6.426], [4.783, 2.575, -6.426], [4.783, -0.018, -4.588], [4.783, 8.41, -4.594], [4.783, 5.192, -4.57], [4.783, 3.254, -4.586], [1.594, -0.018, -4.588], [1.594, 8.41, -4.594], [1.594, 5.192, -4.57], [1.594, 3.255, -4.586], [3.188, 7.792, -3.682], [3.188, 5.836, -3.682], [3.188, 2.599, -3.682], [3.188, 0.642, -3.682], [6.377, 7.792, -3.682], [6.377, 5.836, -3.682], [6.377, 2.599, -3.682], [6.377, 0.642, -3.682], [6.377, 0.002, -1.841], [6.377, 8.433, -1.841], [6.377, 5.196, -1.841], [6.377, 3.239, -1.841], [3.188, 0.002, -1.841], [3.188, 8.433, -1.841], [3.188, 5.196, -1.841], [3.188, 3.239, -1.841], [4.783, 7.792, -0.92], [4.783, 5.836, -0.92], [4.783, 2.599, -0.92], [4.783, 0.642, -0.92], [1.594, 7.792, -0.92], [1.594, 5.836, -0.92], [1.594, 2.599, -0.92], [1.594, 0.642, -0.92], [1.594, 0.002, 0.92], [1.594, 8.433, 0.92], [1.594, 5.196, 0.92], [1.594, 3.239, 0.92], [4.783, 0.002, 0.92], [4.783, 8.433, 0.92], [4.783, 5.196, 0.92], [4.783, 3.239, 0.92], [6.377, 7.792, 1.841], [6.377, 5.836, 1.841], [6.377, 2.599, 1.841], [6.377, 0.642, 1.841], [3.188, 7.792, 1.841], [3.188, 5.836, 1.841], [3.188, 2.599, 1.841], [3.188, 0.642, 1.841], [3.188, 0.002, 3.682], [3.188, 8.433, 3.682], [3.188, 5.196, 3.682], [3.188, 3.239, 3.682], [6.377, 0.002, 3.682], [6.377, 8.433, 3.682], [6.377, 5.196, 3.682], [6.377, 3.239, 3.682], [1.594, 7.796, 4.604], [1.595, 5.839, 4.575], [1.594, 2.596, 4.612], [1.594, 0.643, 4.592], [4.782, 7.796, 4.604], [4.782, 5.839, 4.575], [4.782, 2.596, 4.612], [4.782, 0.643, 4.592], [1.599, 5.193, 6.406], [4.778, 5.193, 6.406], [4.782, 10.395, 6.437], [1.595, 10.395, 6.437], [4.781, 8.437, 6.44], [1.596, 8.437, 6.44], [1.595, 3.238, 6.46], [4.782, 3.238, 6.46], [6.377, 5.838, 7.278], [3.188, 5.831, 7.302], [3.188, 0.652, 7.342], [6.377, 0.65, 7.34], [6.377, 7.792, 7.36], [3.188, 7.786, 7.364], [6.377, 2.599, 7.394], [3.188, 2.602, 7.398], [0.0, 5.205, 9.099], [3.188, 5.197, 9.143], [3.188, 10.382, 9.179], [6.377, 10.379, 9.176], [6.377, 8.446, 9.194], [3.188, 8.448, 9.194], [6.377, 3.246, 9.266], [3.188, 3.241, 9.272], [1.595, 5.926, 9.923], [4.782, 5.926, 9.923], [4.784, 0.59, 10.06], [1.593, 0.59, 10.06], [1.597, 7.89, 10.141], [4.78, 7.89, 10.141], [1.594, 2.53, 10.183], [4.783, 2.53, 10.183], [1.382, 5.458, 11.722], [4.996, 5.458, 11.722], [1.585, 0.22, 11.992], [4.793, 0.22, 11.992], [1.591, 8.42, 12.045], [4.786, 8.42, 12.045], [1.59, 2.517, 12.12], [4.787, 2.517, 12.12], [1.64, 3.714, 12.943], [4.737, 3.714, 12.943], [1.615, 7.25, 12.946], [4.762, 7.25, 12.946], [6.377, 2.009, 13.717], [3.189, 2.002, 13.719], [3.189, 8.932, 13.708], [6.377, 8.936, 13.712], [3.189, 5.482, 13.845], [6.377, 5.493, 13.903], [4.782, 3.713, 14.726], [1.596, 3.713, 14.726], [1.595, 7.258, 14.726], [4.782, 7.258, 14.726], [1.593, 0.274, 14.755], [4.784, 0.274, 14.755], [6.377, 0.279, 15.601], [3.189, 0.278, 15.606], [3.188, 3.736, 15.662], [6.377, 3.727, 15.659], [3.188, 7.23, 15.662], [6.377, 7.239, 15.662], [4.782, 2.007, 16.542], [4.782, 8.95, 16.548], [4.782, 5.481, 16.558], [1.595, 2.007, 16.542], [1.596, 8.95, 16.548], [1.596, 5.481, 16.558], [6.377, 3.749, 17.482], [6.377, 0.286, 17.478], [6.377, 7.211, 17.485], [3.188, 3.75, 17.482], [3.188, 0.284, 17.478], [3.188, 7.212, 17.484], [4.784, 3.745, 18.405], [4.782, 0.287, 18.396], [4.783, 7.214, 18.407], [1.593, 3.745, 18.405], [1.595, 0.287, 18.396], [1.594, 7.214, 18.407], [3.188, 2.024, 19.312], [3.188, 8.937, 19.315], [3.188, 5.479, 19.318], [6.377, 2.023, 19.316], [6.377, 8.937, 19.316], [6.377, 5.48, 19.318], [4.783, 3.762, 20.248], [4.782, 0.289, 20.23], [4.783, 7.196, 20.247], [1.594, 3.762, 20.248], [1.595, 0.289, 20.23], [1.594, 7.196, 20.247], [3.188, 3.754, 21.163], [3.189, 0.287, 21.137], [3.188, 7.204, 21.16], [6.377, 3.755, 21.163], [6.377, 0.288, 21.139], [6.377, 7.203, 21.16]]}}], "notes_on_the_results": {"notes": ["in cell 1 one or more of the contact's atoms have at least four N neighbours, as in their nitride, which the mixed layer's thickness can miss; the barrier is that of this reacted interface", "at electron barriers under 0.29 eV the Fermi level is inside r²SCAN's own conduction band, whose electrons may hold the barrier up", "the search could add or remove atoms at the chemical potentials given, as if from a reservoir, and the interface energy includes what that gained; had the two crystals been their only source, with pure elements left over, the same cells would give 3.52 J/m², or less if those elements reacted in turn"]}, "run_times": ["structure search with the learned potential PET-MAD, 2 runs (113 to 210 atoms): 635 to 1,057 s each on 16 vCPUs (AMD EPYC).", "r²SCAN relaxation in our DFT code, 2 runs (113 to 210 atoms): 168 to 234 s each on 16 vCPUs (AMD EPYC).", "r²SCAN single point in our DFT code (113 atoms): 520 s on 16 vCPUs (AMD EPYC).", "r²SCAN single point in our DFT code (210 atoms): 302 s on 16 vCPUs (Intel Xeon)."]}